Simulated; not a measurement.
{"formula": "C16H22N2O20P4Zn3", "space_group": "P-1", "property": "spin–orbit splittings at the band edges", "method": {"name": "r²SCAN with spin–orbit coupling", "program": "dft", "known_error": "In our tests on 11 semiconductors with no atom heavier than tellurium, r²SCAN's split-off energies were typically 5% under the measured ones (in Carrier and Wei, arXiv:cond-mat/0403409), while its gaps are usually too narrow, and its spin splittings have had only one test against measurement (Sakano et al., arXiv:1205.3005)."}, "notes": ["The bands, and so the gap, were made self-consistent with spin–orbit coupling, with no atom moved.", "The crystal has an inversion, which with time reversal keeps every level twofold, so no band's spins are split.", "Coordinates of k are in the reciprocal axes of the conventional cell.", "The remaining notes are on the crystal's structure and ground state.", "The gap in r²SCAN+rVV10 is typically 20 to 30% too narrow, by our tests."], "structure": {"cell": {"a": 8.847, "b": 8.827, "c": 9.863, "alpha": 101.36, "beta": 109.01, "gamma": 109.37}, "sites": [["N", "2i", 0.4509, 0.6765, 0.0027], ["H", "2i", 0.0153, 0.6609, 0.072], ["H", "2i", 0.0467, 0.5349, 0.6328], ["H", "2i", 0.0873, 0.8101, 0.8552], ["H", "2i", 0.0993, 0.8531, 0.515], ["H", "2i", 0.1143, 0.2956, 0.223], ["H", "2i", 0.1277, 0.5958, 0.2171], ["H", "2i", 0.2999, 0.5056, 0.0743], ["H", "2i", 0.3378, 0.7582, 0.6779], ["H", "2i", 0.4003, 0.156, 0.0733], ["H", "2i", 0.4402, 0.2829, 0.8947], ["H", "2i", 0.4859, 0.881, 0.3869], ["Zn", "1a", 0, 0, 0], ["Zn", "2i", 0.2589, 0.2418, 0.5279], ["C", "2i", 0.0233, 0.6386, 0.1786], ["C", "2i", 0.0834, 0.8096, 0.3029], ["C", "2i", 0.1482, 0.4975, 0.8465], ["C", "2i", 0.1634, 0.5739, 0.737], ["C", "2i", 0.2974, 0.5539, 0.9811], ["C", "2i", 0.3243, 0.699, 0.7623], ["C", "2i", 0.4264, 0.4865, 0.4235], ["C", "2i", 0.4692, 0.7494, 0.8985], ["P", "2i", 0.086, 0.1053, 0.7357], ["P", "2i", 0.2823, 0.9676, 0.3015], ["O", "2i", 0.0028, 0.0777, 0.3779], ["O", "2i", 0.0131, 0.2348, 0.1217], ["O", "2i", 0.129, 0.7835, 0.4462], ["O", "2i", 0.1501, 0.1172, 0.9012], ["O", "2i", 0.2305, 0.0255, 0.1676], ["O", "2i", 0.2432, 0.2212, 0.7135], ["O", "2i", 0.2696, 0.3954, 0.4017], ["O", "2i", 0.379, 0.1098, 0.4576], ["O", "2i", 0.4041, 0.8765, 0.2862], ["O", "2i", 0.4706, 0.5541, 0.3354]], "relaxed_in": "r²SCAN+rVV10", "starting_structure": "a measured one from the Crystallography Open Database"}, "values": {"r²SCAN_gap_without_the_coupling_eV": 3.19, "r²SCAN_gap_with_the_coupling_eV": 3.19, "valence_top_at": "zone-boundary point k = (0, 0.5, 0)", "conduction_bottom_at": "zone-boundary point k = (0, 0.5, 0)", "valence_spin_splitting_meV": 0, "valence_spin_splitting_coefficient_α_eV_Å": 0, "conduction_spin_splitting_meV": 0, "conduction_spin_splitting_coefficient_α_eV_Å": 0}, "ground_state": {"method": "r²SCAN+rVV10", "program": "dft", "energy_above_hull_meV_per_atom": 178, "magnetic_order": "none"}, "notes_on_the_results": {"notes": ["Without the coupling, neither edge is a threefold level that lies clear of the other bands, so no split-off energy is given."]}, "run_times": {"this_property": ["r²SCAN single point, 2 runs (67 atoms): 10 s (18 k-points) and 30 s (72 k-points) on 16 vCPUs (AMD EPYC).", "r²SCAN single point with band energies, 2 runs (67 atoms, 18 k-points): 17 s (bands at 7 k-points) and 35 s (bands at 76 k-points) on 16 vCPUs (AMD EPYC).", "r²SCAN+SOC single point with band energies (67 atoms, 18 k-points, with a search for the band edges over many further k-points): 40 s on 16 vCPUs (AMD EPYC).", "Together these used 35 vCPU-minutes."]}}